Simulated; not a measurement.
{"formula": "MgFeV(P2O7)2", "space_group": "P1", "property": "magnetic ordering temperature, exchange couplings and magnons", "method": {"name": "r²SCAN+U (U = 2.5 eV on Fe and 1 eV on V) fit to collinear orders' energies, with a classical Monte Carlo", "program": "The DFT code and UppASD 6.0.2", "known_error": "On oxides and fluorides with a U it was mostly too low, and came within a quarter of the measured ordering temperature for 7 of 9 in our first test but only 1 of 11 in a second, where it gave 0.1 to 2 times the measured one, and it was far too high for a ferromagnetic iodide."}, "notes": ["These values belong to the calculated collinear order, which may well not be the real one, and another order would have others.", "The couplings are from the energies of collinear orders, with the relaxed crystal held. 27 runs were made, in cells of up to 42 atoms. The k-meshes have 20 to 40 points.", "The Curie–Weiss temperature is much rougher than an ordering temperature, and can have the wrong sign where couplings compete.", "A coupling's neighbours are the number of such pairs that an atom of its first site has, on average.", "With a U the couplings and magnons may still be too strong. Classical spins order too low, which can hide that in the temperature.", "The remaining notes are on the crystal's structure and ground state.", "In our tests on oxides, the gap in r²SCAN with a U missed measured ones by 0.5 eV on average, and was about as often too wide as too narrow.", "r²SCAN+U can choose the wrong magnetic order, or give one to a crystal that really has none."], "caution": "Some of these results are doubtful; see the notes after them.", "values": {"curie_temperature_K": null, "mean_field_temperature_K": null, "curie_weiss_temperature_K": -11, "model_keeps_the_order": null, "magnon_bandwidth_meV": null, "mean_spins_with_what_they_induce_μB": {"Fe": 5.0, "V": 2.0}, "chief_couplings": [{"pair": "Fe–V", "distance_Å": 4.84, "neighbours": 1, "spins": "opposed", "J_meV": -0.23}, {"pair": "Fe–V", "distance_Å": 5.09, "neighbours": 1, "spins": "opposed", "J_meV": -0.03}, {"pair": "Fe–V", "distance_Å": 5.17, "neighbours": 1, "spins": "opposed", "J_meV": -1.11}, {"pair": "Fe–V", "distance_Å": 6.06, "neighbours": 1, "spins": "opposed", "J_meV": -0.08}, {"pair": "Fe–V", "distance_Å": 6.22, "neighbours": 1, "spins": "opposed", "J_meV": 0.08}, {"pair": "Fe–V", "distance_Å": 6.24, "neighbours": 1, "spins": "opposed", "J_meV": -0.97}, {"pair": "Fe–V", "distance_Å": 6.39, "neighbours": 1, "spins": "opposed", "J_meV": -0.25}, {"pair": "Fe–V", "distance_Å": 7.44, "neighbours": 1, "spins": "opposed", "J_meV": -0.08}, {"pair": "Fe–Fe", "distance_Å": 4.92, "neighbours": 2, "spins": "parallel", "J_meV": -0.44}, {"pair": "Fe–Fe", "distance_Å": 6.77, "neighbours": 2, "spins": "parallel", "J_meV": -0.07}, {"pair": "Fe–Fe", "distance_Å": 7.22, "neighbours": 2, "spins": "parallel", "J_meV": -0.04}, {"pair": "V–V", "distance_Å": 4.92, "neighbours": 2, "spins": "parallel", "J_meV": 0.32}]}, "structure": {"cell": {"a": 4.916, "b": 6.769, "c": 8.079, "alpha": 93.91, "beta": 92.62, "gamma": 105.58}, "sites": [["Mg", "1a", -0.0154, 0.0006, 0.0021], ["Fe", "1a", 0.7456, 0.4897, 0.167], ["V", "1a", 0.8001, 0.0647, 0.6184], ["P", "1a", 0.1629, 0.2612, 0.3144], ["P", "1a", 0.2011, 0.8564, 0.4038], ["P", "1a", 0.411, 0.3142, 0.8084], ["P", "1a", 0.4507, 0.7447, 0.9122], ["O", "1a", 0.0217, 0.2739, 0.4727], ["O", "1a", 0.0386, 0.8854, 0.5531], ["O", "1a", 0.0689, 0.6561, 0.2994], ["O", "1a", 0.1046, 0.1817, 0.807], ["O", "1a", 0.1708, 0.0246, 0.2708], ["O", "1a", 0.1747, 0.7821, 0.9522], ["O", "1a", 0.3929, 0.5426, 0.7886], ["O", "1a", 0.4648, 0.3964, 0.3187], ["O", "1a", 0.5146, 0.8975, 0.4448], ["O", "1a", 0.5466, 0.3085, 0.9801], ["O", "1a", 0.5737, 0.259, 0.6681], ["O", "1a", 0.6369, 0.7233, 0.0668], ["O", "1a", 0.645, 0.9147, 0.825], ["O", "1a", 0.9812, 0.2751, 0.1564]], "relaxed_in": "r²SCAN+U (U = 2.5 eV on Fe and 1 eV on V)", "starting_structure": "a calculated one from the Alexandria database"}, "ground_state": {"method": "r²SCAN+U", "program": "dft", "energy_above_hull_meV_per_atom": 30, "magnetic_order": "ferrimagnetic", "kind_of_order_is_decided_in_this_method": false}, "notes_on_the_results": {"notes": ["They are fitted to E = −Σ J e·e over pairs of unit vectors, so a positive J favours parallel spins. There are 16 couplings, out to 8.1 Å, which take in those of longer bonds. Of the couplings, 4 are too small to tell from none, and taken as none. The fit has no separate term for 3 bonds within that reach, the shortest at 7.49 Å, so their couplings are either missing or taken in by others. The fit misses the energies by 0.02 meV per spin, where those energies span 2.7 meV per spin.", "All of one atom's couplings add up to: Fe +1.56, V +3.31 meV. In such a sum each counts as positive where it favours this order. In the model, parallel spins lie 2.7 meV per spin above this order, with the structure held.", "Cooled in UppASD, the model ends in a spiral or canted state, 0.03 meV per spin below this order. That gain is 2.4% of the cooled state's energy. In that state the Fe–V pairs at 4.84 Å that are opposed in this order have a mean cosine of −0.37, and the Fe–Fe pairs at 4.92 Å that are parallel in this order have a mean cosine of +0.07. The gain is under twice what the fit misses its own energies by, so it doesn't show which state is really lower.", "In a classical Monte Carlo (UppASD) the cooled state orders at 4.7 K, against 10.0 K in mean field. Since that state isn't the collinear order that was calculated, neither of its temperatures is given as a value. In a ferrimagnet the Curie–Weiss temperature describes only the susceptibility far above the transition, and says little about the transition itself.", "With the same couplings, quantum spins that all had one S would have mean-field and Curie–Weiss temperatures (S + 1)/S times as large as these classical ones. But the model's moments differ in size, and if the real spins do too, no such factor holds.", "The remaining notes are on the crystal's structure and ground state.", "The magnetic order is undecided, since the lowest states are too close to rank with confidence."]}, "run_times": {"this_property": ["r²SCAN+U single point, 27 runs (spin-polarised): from 11 s (21 atoms, 40 k-points) to 46 s (42 atoms, 24 k-points) on 16 vCPUs (AMD EPYC), summing to 14 min.", "UppASD, classical Heisenberg Monte Carlo temperature scan with the model's ground state (2 spins and 12 couplings per cell, supercells of some thousands of spins): 24 s on 16 vCPUs (Intel Xeon).", "Together these used 3.8 vCPU-hours."]}}